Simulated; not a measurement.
{"material": "amorphous Al₄₈Si₃₆P₁₆ oxide", "nominal_atomic_percent": {"Al": 16.9, "O": 64.79, "P": 5.63, "Si": 12.68}, "how_its_cells_were_made": "The learned potential PET-MAD-S 1.6 cooled 6 melts of about 98 atoms (starting temperature 3600 to 4100 K) at 79 to 91 K/ps, with its pressure corrected to DFT's, to 45% of their starting temperature, and then to 300 K in a few ps. VASP, in r²SCAN+rVV10 without spin, then relaxed each glass's atoms and volume at 0 K. Springs kept the hot anions from pairing. So fast a quench leaves more disorder than a real glass has, and the composition may really crystallise or unmix.", "cells": 6, "density": {"method": "The volume that VASP's r²SCAN+rVV10 gave after the learned potential's quench.", "known_error": "It was 4% from the measured density (root mean square) in 45 oxide glasses and dense films.", "g_per_cm3": 2.53}, "thermal_conductivity": {"method": "Calculated by the harmonic theory of Allen and Feldman, in r²SCAN+rVV10 without spin, by our plane-wave PAW DFT code. That relaxed each cell's atoms again at its volume, to 0.003 eV/Å, and found its force constants by perturbation theory, at 500 eV and Γ. They were interpolated to 4×4×4 wavevectors, with the long-ranged forces of the Born charges. A mode's diffusivity sums its couplings to the others by the heat flux, and we gave that sum's delta function a Gaussian's standard deviation of 1.5 to 1.6 meV, which is four spacings of the lower half of the modes. The modes have Bose–Einstein statistics, and the structure is frozen at every temperature. Anharmonicity, the long free paths of sound waves, any electrons' heat and a film's interfaces are left out.", "known_error": "It usually reads low, and it failed its check on films. For about 55 bulk oxide glasses at room temperature, it gave a median 0.8 of the measured value, and 0.65 to 1.1 for eight in ten. About a quarter of those were measured as diffusivities, which we multiplied by our own heat capacities. For 19 oxide and nitride films the median was 0.8 too, but that range was 0.5 to 1.6, and it predicted the changes between one laboratory's films no better than assuming none. In–Zn and In–Ga–Zn oxides read 0.45 to 0.75, and no oxide of Hf or Zr could be checked. Other temperatures are nearly unchecked, and the cold values can be much lower still, as Si₃N₄'s was at 100 K.", "numerical_tests": "In tests on three to fourteen oxide cells each, other k-points, a higher cutoff or HSE06 moved the value at 300 K by under 2%. Twice the atoms moved Al₂O₃'s by 2%, and SiO₂'s by −1 ± 8%. VASP's force constants, with our own sum, agreed within 3% in two cells.", "cautions": ["Some of these results are doubtful; see the notes after them."], "at_300_k_w_per_m_k": 0.921, "its_standard_error_over_the_cells": 0.02, "by_cell_at_300_k_w_per_m_k": {"1": 0.885, "2": 0.954, "3": 0.873, "4": 0.865, "5": 0.981, "6": 0.969}, "thermal_diffusivity_at_300_k_mm2_per_s": 0.484, "by_temperature_w_per_m_k": {"100 K": 0.439, "150 K": 0.622, "200 K": 0.754, "250 K": 0.849, "300 K": 0.921, "400 K": 1.02, "500 K": 1.08, "600 K": 1.12}, "notes_on_the_results": {"cautions": ["In cell 1, some interpolated modes away from Γ are imaginary, and are left out."]}}, "minimum_thermal_conductivity": {"method": "Cahill and Pohl's formula, for comparison, with the speeds of sound from Voigt's averages of VASP's r²SCAN+rVV10 elastic constants. For those a learned potential proposed how the ions follow a strain.", "known_error": "For about 75 oxides and nitrides, the value at 300 K was a median 1.0 times the measured one, and 0.7 to 1.6 for eight in ten. Such cells' Young's moduli average about a fifth under the measured ones, so the speeds are probably a tenth low.", "longitudinal_and_transverse_speeds_km_per_s": [6.11, 3.55], "at_300_k_w_per_m_k": 1.1, "at_high_temperature_w_per_m_k": 1.3}, "thermodynamics": {"method": "Our harmonic sums over the same r²SCAN+rVV10 modes of our DFT code, at constant volume.", "known_error": "They weren't checked against measurements. They leave out anharmonicity, expansion, the glass transition and the configurational entropy.", "heat_capacity_j_per_g_k": {"100 K": 0.26, "150 K": 0.416, "200 K": 0.549, "250 K": 0.661, "300 K": 0.753, "400 K": 0.89, "500 K": 0.982, "600 K": 1.04}, "vibrational_entropy_at_300_k_j_per_k_and_mole_of_atoms": 14.1, "zero_point_energy_mev_per_atom": 99.9}, "vibrations": {"method": "Our sums over the same harmonic r²SCAN+rVV10 modes and Allen–Feldman diffusivities of our DFT code, with the cells pooled. A participation ratio is 1 where all atoms share a mode's energy equally.", "known_error": "They weren't checked against measurements. In four cells of various glasses, VASP's wavenumbers agreed within about 5 cm⁻¹ (root mean square). So small a cell describes the lowest band poorly, and overstates a localised mode's participation ratio.", "columns": ["per cent of the modes", "their mean diffusivity in mm²/s", "per cent of the conductivity at 300 K", "their mean participation ratio at Γ", "per cent of the infrared intensity at Γ, by the Born charges of every cell"], "by_wavenumber_per_cm": {"0 to 100": [5.1, 0.906, 15.3, 0.45, 0.1], "100 to 200": [12.2, 0.698, 27.6, 0.51, 0.8], "200 to 300": [12.7, 0.553, 21.1, 0.47, 2.2], "300 to 400": [13.1, 0.424, 15.0, 0.46, 6.7], "400 to 500": [10.8, 0.326, 8.3, 0.43, 9.0], "500 to 600": [7.9, 0.289, 4.5, 0.38, 5.7], "600 to 700": [7.6, 0.295, 3.6, 0.34, 8.1], "700 to 800": [8.2, 0.242, 2.5, 0.28, 11.6], "800 to 900": [3.9, 0.155, 0.6, 0.17, 6.6], "900 to 1000": [2.7, 0.073, 0.1, 0.07, 6.7], "1000 to 1100": [7.1, 0.144, 0.6, 0.13, 21.9], "1100 to 1200": [6.3, 0.236, 0.6, 0.16, 16.3], "1200 to 1300": [2.1, 0.214, 0.1, 0.09, 3.9], "1300 to 1400": [0.2, 0.049, 0.0, 0.03, 0.6]}}, "dielectric_response": {"method": "Perturbation theory in r²SCAN+rVV10 by our DFT code, on a shifted 2×2×2 mesh, with the ions' part from the harmonic modes at Γ. One soft mode can dominate that part in a cell, so these are medians over every cell.", "known_error": "These weren't themselves checked against measurements. In 356 oxide cells both constants were a median 2% above those of a method in VASP, whose static constant erred by about 25% against measured oxides. That one was 1.6 to 1.8 times too high for five of nine films with much La or Zr, and only 0.4 to 0.6 of the four highest measured constants, those of Nb₂O₅, SrTa₂O₆, LaLuO₃ and a bismuth borate.", "electronic_dielectric_constant": 2.35, "static_dielectric_constant": 5.15, "mean_born_charges_e": {"Al": 2.74, "O": -1.64, "P": 3.5, "Si": 3.15}}, "run_times": ["r²SCAN+rVV10 relaxation, perturbation theory with a field and Allen–Feldman sums in our DFT code, 6 runs (97 to 99 atoms): 333 to 430 s each on 16 vCPUs (AMD EPYC)."]}